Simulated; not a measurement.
{"formula": "CsInSn2F8", "space_group": "P-1", "property": "Mössbauer parameters", "of": {"nucleus": "119Sn"}, "method": {"name": "r²SCAN", "program": "dft", "known_error": "In our tests its isomer shifts missed 27 measured ones by 0.12 mm/s on average, and its splittings were typically a quarter off, and too large for tin(II)."}, "notes": ["The parameters are for atoms at rest. Velocities are for the γ ray of 23.87 keV. The splitting has the sign of eQVzz, for the excited level's tabulated quadrupole moment Q of −132 mb (Stone, IAEA, INDC(NDS)-0833, 2021).", "The isomer shift is against CaSnO₃ or SnO₂, from the density at the nucleus by a straight line that is fitted to the measured shifts of 27 sites. How well it ranks similar crystals hasn't been tested.", "Spin–orbit coupling is left out, which can move the gradients at and beside In and Sn. In our tests it moved some heavy elements' by next to nothing, and Bi's in Bi₂Se₃ by over half.", "The remaining notes are on the crystal's structure and ground state.", "The gap of a halide in r²SCAN is typically 25 to 35% too narrow, by our tests."], "structure": {"cell": {"a": 4.983, "b": 5.34, "c": 8.565, "alpha": 82.55, "beta": 87.74, "gamma": 88.52}, "sites": [["Cs", "1a", 0, 0, 0], ["In", "1b", 0, 0, 0.5], ["Sn", "2i", 0.4794, 0.4807, 0.7302], ["F", "2i", 0.1923, 0.8027, 0.334], ["F", "2i", 0.2547, 0.8606, 0.6799], ["F", "2i", 0.2689, 0.305, 0.4411], ["F", "2i", 0.2715, 0.4127, 0.1109]], "relaxed_in": "r²SCAN", "starting_structure": "a calculated one from the Alexandria database"}, "values": {"sites": {"Sn": {"isomer_shift_mm_per_s": 3.42, "quadrupole_splitting_mm_per_s": 2.0, "Vzz_1e21_V_per_m2": -23.9, "asymmetry": 0.21, "Vzz_axis": "at 34° to its shortest bond (to F)"}}}, "ground_state": {"method": "r²SCAN", "program": "dft", "energy_above_hull_meV_per_atom": 41, "magnetic_order": "none"}, "notes_on_the_results": {"notes": ["By Löwdin's projections, Sn's valence shell holds 1.69 s and 1.09 p electrons, of which the p orbital along the axis of Vzz holds 0.49 electrons, and the two across it 0.30 each on average. These counts move charge from anions to cations, so they compare only between sites with like neighbours, and to about 0.03 electron. In our tests an imbalance of under 0.2 electron followed the gradient poorly. In a few test crystals an s electron was worth about +3.6 mm/s of shift, and a p electron −0.4."]}, "run_times": {"this_property": ["r²SCAN single point with electric field gradients (12 atoms, 168 k-points): 13 s on 16 vCPUs (Intel Xeon).", "r²SCAN single point (12 atoms, 168 k-points): 6 s on 16 vCPUs (AMD EPYC).", "Together these used 5.1 vCPU-minutes."]}}